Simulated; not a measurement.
{"defect": "interstitial O", "place": "1.3 Å into the Si from interface 1, Si(001) under SiO₂", "stack": "SiO₂ on Si(001)", "series": ["interstitial O in a stack of SiO₂ on Si(001), by its depth at interface 1, Si(001) under SiO₂"], "model": "The clean cell has 258 atoms and is 12.2 × 12.2 Å in the plane. It repeats 18 Å of Si and 12 Å of amorphous SiO₂, with no vacuum. In the plane the Si has r²SCAN's lattice constant (a = 5.444 Å). The film is one small, fully bonded network of about 2.3 g/cm³, which stands in for the glass. The channel's atoms with one, two and three bonds to O number 2, 6 and 2 at interface 1, and 4, 5 and 2 at interface 2. The cell is one of 48 networks that were annealed by switching bonds under a model of springs, with six H atoms on chosen sorts of site. The learned potential PET-MAD relaxed the lowest, and r²SCAN chose among eight for a low energy, a clean gap, a small field in the channel and a usual density. The cell was aged until 47 anneals and pushes with PET-MAD proposed nothing that r²SCAN put 0.01 eV lower. r²SCAN then relaxed its atoms and its period. A real interface has many local structures, and this is only one.", "method": "Plane-wave PAW DFT in our DFT code, with waves that fade out about a cutoff of 510 eV and end at 561, the one k-point (¼, ¼, ¼) and 0.01 eV of Gaussian smearing. The meta-GGA r²SCAN and the screened hybrid HSE06 each relaxed all the atoms, at a fixed lattice. The learned potential PET-MAD, which knows no charge, relaxed 76 starts near this site and proposed 21 forms. Rough neutral single points, and then the relaxed states' orbitals, suggested which charges could be stable with the Fermi level between about -1.6 and 2.7 eV on HSE06's scale below. No charge past ±4 was tried, nor past ±2 in a cell that differs from the clean one only by an O atom or an added H. r²SCAN relaxed the likeliest forms, and some that were built by rule, with the charge +1, 0, −1 or −2. In each charge that it held, it also relaxed any new form among the lowest two that another learned potential found from those forms and 32 or more distortions. That search had two rounds, whose starts and forms are counted together, repeats included. The second had more and other distortions, and handed up to twice as many forms to r²SCAN. HSE06 relaxed the lowest of them and further starts, with the charge +1 or 0. Each charge's lowest state was then solved again, in every functional, with a free spin and a search for lower electronic states. A charge counts only if it stays at the defect. Its periodic images are removed by this study's own solution of Komsa and Pasquarello's model, with a Gaussian charge and a fitted dipole between layers of calculated permittivity, lined up at the far atoms. As a check, HSE06 relaxed each state again in a cell of twice the area, without that search. A layer's band edges are calculated apart, in the same functional on a k-mesh, and lined up by the potential at its inner atoms. They are the bulk material's, and lack a thin layer's confinement, though a monolayer's are those of the lone sheet. A crystal's have r²SCAN's shift from spin–orbit coupling, which nothing else has, and a glass's lie in the tails of its bands. No energy has vibrations or temperature.", "known_errors": "Against 10 measured levels of dangling bonds at Si and SiC under SiO₂, HSE06 was 0.58 eV off on average (28% of the gap). That failed our check, as it did no better between like cases than predicting no change. On Si its +1/0 levels were on average 0.31 eV too low (28%), and its 0/−1 levels 0.13 eV too high (12%). On SiC those of a C adatom over a second-layer C, which may not be the measured centre, were 2.01 eV too high (62%). Against 46 measured levels of main-group defects in bulk crystals, placed in the middle of such stacks' channels, HSE06 gave a value for 43, and was 0.13 eV off on average (7% of the gap). That missed our marks, but beat predicting no change between like cases. Against 24 measured levels of transition metals placed likewise, HSE06 was 0.18 eV off on average (13% of the gap). That passed our check. Against 9 measured levels in insulators, which are less surely assigned, HSE06 gave a value for 7, and was 0.54 eV off on average (8% of the insulator's calculated gap), mostly too low. That missed our marks, but beat predicting no change between like cases. Against 36 measured valence offsets at insulators, HSE06 was 0.73 eV off on average (36% of their size), mostly too low. That missed our marks, but beat predicting no change between like cases. HSE06's isotropic hyperfine couplings were a median of 22% from 9 measured ones. That missed our marks, but beat predicting no change between like cases. This stack's HSE06 barrier for holes from Si into amorphous SiO₂, as a mean over its interfaces, is 0.74 eV (17%) under the median of 4 laboratories' measurements. This stack's HSE06 barrier for electrons from the valence edge of Si into amorphous SiO₂, as a mean over its interfaces, is 0.49 eV (12%) under the median of 2 laboratories' measurements. A 4×4 k-mesh moved r²SCAN's formation energies of seven defects by up to 0.03 eV (about 1%) in a stack on Si that is 12 Å wide, and a Si vacancy's by 0.18 eV (about 5%) in one of 11 Å. The search for forms had one round unless the method says two, and it can miss a lower one, above all in a glass. After one round, a harder search put some charge over 0.1 eV lower in r²SCAN in 18 of 70 random defects, by 0.55 eV on average (19% of those formation energies) and up to 1.3. After two, a third round did so in 8 of 50 others, by 0.47 eV on average (23% of those formation energies) and up to 1.0. A state with fewer than two unpaired electrons had our DFT code's light search for lower electronic states, and its standard one lowered none of 180 such states. In 139 defects, VASP's r²SCAN levels on the same structures differed by 0.02 eV on average (0.8% of the first layer's HSE06 gap).", "notes": ["None of the other charges that were tried gave HSE06 a deep level in that range. This cell can't show a shallow level."], "conventions": "Edges, levels and orbitals count from each functional's own valence edge of Si, where that layer comes nearest to the defect. A formation energy has the Fermi level there, and exchanges atoms with O₂ molecules. Atoms keep their numbers in the clean stack. The near atoms' places count from the defect's centre, with z across the layers. Each is at its periodic image nearest that, so a bond may cross the cell's edge. An IAO charge is an atom's charge in our DFT code's intrinsic atomic orbitals.", "band_edges_eV": {"HSE06": {"Si": {"valence": 0.0, "conduction": 1.13}, "amorphous SiO₂": {"valence": -3.6, "conduction": 3.87}}, "HISS": {"Si": {"valence": 0.0, "conduction": 1.41}, "amorphous SiO₂": {"valence": -4.1, "conduction": 4.44}}, "TASK": {"Si": {"valence": 0.0, "conduction": 1.0}, "amorphous SiO₂": {"valence": -3.4, "conduction": 5.1}}, "r²SCAN": {"Si": {"valence": 0.0, "conduction": 0.76}, "amorphous SiO₂": {"valence": -3.01, "conduction": 3.35}}, "G₀W₀ from HSE06, in the bulk crystal, on HSE06's scale, with no like correction to the defect's levels": {"known_error": "G₀W₀'s edges aren't shown to be better than the hybrids'. It has no vertex terms or vibrations, its gap of Si is 1.41 eV, or 26% over the 1.12 measured at room temperature, and a start from r²SCAN made seven crystals' gaps 6 to 15% narrower.", "Si": {"valence": -0.55, "conduction": 0.86}}}, "lowest held charges as the Fermi level rises through the gap of Si": {"HSE06": ["0"], "HISS": ["0"], "TASK": ["0"], "r²SCAN": ["0"]}, "charge_states": [{"charge": "0", "formation_energy_eV": {"HSE06": -4.03, "HISS": -4.36, "r²SCAN": -4.18}, "in_HSE06": {"net_spin_moment_mu_B": 0, "atoms": [{"atom": "O259", "bonds_angstrom": {"Si121": 1.612, "Si119": 1.646}, "bond_angles_degrees": [145.9], "iao_charge": -0.9}, {"atom": "Si119", "bonds_angstrom": {"O259": 1.646, "Si110": 2.35, "Si109": 2.37, "Si129": 2.371}, "bond_angles_degrees": [100.8, 102.2, 102.4, 108.1, 120.0, 124.6], "iao_charge": 0.48, "iao_charge_in_the_clean_stack": -0.18}, {"atom": "Si121", "bonds_angstrom": {"O259": 1.612, "O189": 1.615, "O196": 1.62, "Si114": 2.292}, "bond_angles_degrees": [100.6, 107.1, 107.1, 109.3, 114.4, 117.7], "iao_charge": 1.45, "iao_charge_in_the_clean_stack": 1.06}], "new_bonds_angstrom": {"Si119–O259": 1.65, "Si121–O259": 1.61}, "broken_bonds_angstrom": {"Si119–Si121": 3.11}, "largest_move_of_a_host_atom_angstrom": {"within 5 Å": 0.64, "beyond": 0.27}, "included_correction_for_periodic_images_eV": 0.0, "near_atoms_angstrom": {"O259": [0.0, 0.0, 0.0], "Si121": [1.29, 0.78, 0.57], "Si119": [-1.2, -0.01, -1.12], "O196": [1.8, -0.03, 1.88], "O189": [0.84, 2.25, 1.07], "Si110": [-0.49, -1.76, -2.52], "Si129": [-3.16, -0.07, 0.22], "O238": [-1.45, 1.78, 2.28], "O216": [-2.72, -0.51, 1.74], "Si114": [2.85, 1.33, -1.02], "O256": [1.52, -2.61, 1.46], "Si109": [-1.58, 1.9, -2.47], "Si158": [-0.17, 2.75, 2.22], "Si166": [2.0, -1.49, 2.52], "Si153": [-2.2, 0.5, 2.9], "Si112": [0.13, -3.62, -1.23], "O222": [-1.13, -0.3, 3.77]}}, "change of HSE06's formation energy in a cell of twice the area, eV": -0.01, "higher_forms_without_the_electronic_search": {"r²SCAN": [{"eV_higher": 0.22, "net_spin_moment_mu_B": 0, "new_bonds_angstrom": {"Si119–O259": 1.64, "Si129–O259": 1.62}, "broken_bonds_angstrom": {"Si119–Si129": 3.09}}, {"eV_higher": 0.64, "net_spin_moment_mu_B": 0, "new_bonds_angstrom": {"Si114–O259": 1.65, "Si121–O259": 1.6}, "broken_bonds_angstrom": {"Si114–Si121": 3.0}}, {"eV_higher": 1.14, "net_spin_moment_mu_B": 0, "new_bonds_angstrom": {"Si110–O259": 1.64, "Si119–O259": 1.64}, "broken_bonds_angstrom": {"Si110–Si119": 3.13}}, {"eV_higher": 1.2, "net_spin_moment_mu_B": 0, "new_bonds_angstrom": {"Si114–O189": 1.64, "Si119–O259": 1.66, "Si121–Si158": 2.28, "Si121–O259": 1.62}, "broken_bonds_angstrom": {"Si114–Si121": 3.09, "Si119–Si121": 3.05, "Si158–O189": 3.11}}]}}], "to_add_to_HSE06's_formation_energies_eV": {"with O from amorphous SiO₂ that is in equilibrium with the element Si": 4.29}, "charges_tried_and_not_held": {"HSE06": {"+1": "a hole lay in the stack's own filled states, wholly or in part"}, "r²SCAN": {"+1": "a hole lay in the stack's own filled states, wholly or in part", "−1": "an electron lay in the stack's own empty states, wholly or in part", "−2": "an electron lay in the stack's own empty states, wholly or in part"}}, "agreement_of_the_functionals": {"formation_energies_of_one_sign": "1 of 1"}, "run_times": ["r²SCAN relaxation in our DFT code (258 atoms): 66 s on 16 vCPUs (AMD EPYC).", "search of the defect's forms with the learned potential PET-MAD, 2 runs (259 atoms): 370 to 633 s each on 16 vCPUs (AMD EPYC).", "r²SCAN single point with a search for lower states in our DFT code (258 atoms): 119 s on 16 vCPUs (AMD EPYC).", "r²SCAN rough single points on the proposed forms in our DFT code, 5 runs (259 atoms): 61 to 141 s each on 16 vCPUs (AMD EPYC 9755, Intel Xeon 6975P-C).", "r²SCAN relaxation in our DFT code, 11 runs (258 to 259 atoms): 11 to 18 s each on one H100.", "relaxations with a learned potential, and not DFT, 2 runs (259 atoms): 7 to 8 s each on one shared H100.", "r²SCAN single point with a search for lower states in our DFT code (259 atoms): 11 s on one H100.", "HSE06 relaxation in our DFT code, 4 runs (258 to 517 atoms): 14 to 47 s each on one H100.", "HSE06 single point with a search for lower states in our DFT code (258 atoms): 34 s on one H200.", "HSE06 single point with a search for lower states in our DFT code (259 atoms): 34 s on one H100.", "HISS single point with a search for lower states in our DFT code (259 atoms): 49 s on one H100.", "HISS single point with a search for lower states in our DFT code (258 atoms): 60 s on one H200.", "TASK single point with a search for lower states in our DFT code (259 atoms): 11 s on one H100.", "TASK single point with a search for lower states in our DFT code (258 atoms): 103 s on 16 vCPUs (AMD EPYC).", "HSE06 relaxation in our DFT code (516 atoms): 35 s on one H200."]}